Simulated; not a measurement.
{"formula": "HoAu3", "space_group": "Pmmn", "property": "relaxed structure and ground state", "method": {"name": "AM05", "program": "VASP 6.6.1", "in_general": "The crystal is relaxed with density functional theory in VASP, a plane-wave PAW code, using AM05, a GGA functional, with spin. DFT starts from a learned potential's guess (PET-MAD or PET-OMat) where that lies near the starting structure, and from the starting structure too where the guess goes far. A few collinear magnetic orders are tried wherever a moment survives, and the relaxation keeps the starting symmetry unless such an order lowers it. All this is at 0 K, for perfectly ordered crystals, without zero-point energy, spin–orbit coupling, a Hubbard U or long-range dispersion forces. VASP gives the energies, forces and stresses, and our own optimiser moves the atoms and the cell, with the stress corrected for the finite cutoff.", "caveats": ["Holding 4f in the core can leave false steps in formation energy against La and Lu, which keep it in the valence. We haven't measured them in AM05. A frozen 4f shell overstates the lanthanides' contraction. In our r²SCAN tests against measured cells, insulators' volumes were typically 2% too large with Pr or Nd and 1 to 2% too small with Dy to Tm, against 0.5% too large with Y, La or Lu.", "Our PAW files hold the 4f electrons of Ho in the core, as those of a trivalent ion, so its 4f moments and levels are left out unless a method treats that shell by name."]}, "notes": ["Ho is calculated as trivalent, with its 4f electrons held in the core, so their moment and levels are left out.", "Holding 4f in the core can leave false steps in formation energy against La and Lu, which keep it in the valence. We haven't measured them in AM05. A frozen 4f shell overstates the lanthanides' contraction. In our r²SCAN tests against measured cells, insulators' volumes were typically 2% too large with Pr or Nd and 1 to 2% too small with Dy to Tm, against 0.5% too large with Y, La or Lu."], "values": {"volume_Å3_per_atom": 18.84, "density_g_per_cm3": 16.66, "formation_energy_eV_per_atom": -0.727, "band_gap_eV": 0.0, "magnetic_order_without_4f_moments": "none"}, "structure": {"origin_choice": 2, "cell": {"a": 4.948, "b": 6.002, "c": 5.074}, "sites": [["Ho", "2a", 0.25, 0.25, 0.1559], ["Au", "2b", 0.25, 0.75, 0.1664], ["Au", "4e", 0.25, -0.0059, 0.6612]], "relaxed_in": "AM05", "starting_structure": "a measured one from the Crystallography Open Database", "before_relaxation": {"space_group": "Pmmn", "origin_choice": 2, "cell": {"a": 4.966, "b": 6.06, "c": 5.086}, "sites": [["Ho", "2a", 0.25, 0.25, 0.155], ["Au", "2b", 0.25, 0.75, 0.155], ["Au", "4e", 0.25, 0, 0.655]]}}, "measured": ["Measured at an unlisted temperature: a = 4.966 Å, b = 6.060 Å and c = 5.086 Å (McMasters et al., Journal of the Less Common Metals, 1971; COD 1510499). The relaxed volume is 1.6% smaller. In the measured cell, the relaxed fractional coordinates put every atom within 0.06 Å of its measured place."], "notes_on_the_results": {"notes": ["Relaxed HoAu₃: space group Pmmn, 8 atoms in the primitive cell, 18.84 Å³ per atom, 16.66 g/cm³", "Neighbours: Ho has 12 Au at 2.94 to 3.02 Å [anticuboctahedron]. Au1 has 8 Au (2 at 2.91, 2 at 2.95 and 4 at 3.04 Å) and 4 Ho (2 at 2.97 and 2 at 3.00 Å) [anticuboctahedron]. Au2 has 8 Au at 2.91 to 3.07 Å and 4 Ho (1 at 2.94, 1 at 2.99 and 2 at 3.02 Å) [anticuboctahedron].", "Formation energy: −0.727 eV per atom, from hcp Ho (space group P6_3/mmc) and fcc Au (space group Fm-3m).", "Magnetism: no moments. No lower state came from starting with parallel spins. Ho's 4f moment is left out, since its 4f electrons are held in the core.", "Band gap (AM05): none, so it is a metal. The density of states at the Fermi level, averaged over about 0.1 eV, is 0.32 per eV per atom."]}, "run_times": {"this_calculation": ["VASP, AM05 single point, 4 runs (8 atoms): from 39 s (150 k-points, light settings) to 80 s (150 k-points, spin-polarised, light settings) on 16 vCPUs (AMD EPYC), summing to 3.9 min.", "The learned potential PET-OMat, finite-difference Hessian to precondition DFT's relaxation, 2 runs (8 atoms): 7 to 10 s each on 4 vCPUs (AMD EPYC).", "VASP, AM05 relaxation, 2 runs (8 atoms, 4 steps): 3.3 min (120 k-points) and 5.0 min (300 k-points) on 16 vCPUs.", "VASP, AM05 single point with band energies (8 atoms, 300 k-points, bands at 170 k-points): 2.8 min on 16 vCPUs (AMD EPYC).", "Together these used 4.0 vCPU-hours."]}}